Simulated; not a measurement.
{"formula": "Ba3GeS5", "space_group": "Pnma", "property": "relaxed structure and ground state", "method": {"name": "PBE+D3", "program": "dft", "in_general": "The crystal is relaxed with density functional theory in a plane-wave PAW code, using PBE+D3, with spin. That is PBE, a GGA functional, with the D3(BJ) correction for dispersion forces. DFT starts from a learned potential's guess (PET-MAD or PET-OMat) where that lies near the starting structure, and from the starting structure too where the guess goes far. A few collinear magnetic orders are tried wherever a moment survives, and the relaxation keeps the starting symmetry unless such an order lowers it. All this is at 0 K, for perfectly ordered crystals, without zero-point energy, spin–orbit coupling or a Hubbard U."}, "structure": {"cell": {"a": 11.919, "b": 9.538, "c": 8.577}, "sites": [["Ba", "4c", 0.0192, 0.25, 0.1134], ["Ba", "8d", 0.1829, 0.0177, 0.5769], ["Ge", "4c", 0.4009, 0.25, 0.8053], ["S", "4c", 0.2165, 0.25, 0.8486], ["S", "4c", 0.2649, 0.25, 0.3176], ["S", "4c", 0.5011, 0.25, 0.0211], ["S", "8d", 0.0545, 0.5583, 0.1778]], "relaxed_in": "PBE+D3", "starting_structure": "a measured one from the Crystallography Open Database", "before_relaxation": {"space_group": "Pnma", "cell": {"a": 12.053, "b": 9.55, "c": 8.598}, "sites": [["Ba", "4c", 0.0215, 0.25, 0.1114], ["Ba", "8d", 0.1808, 0.0182, 0.5771], ["Ge", "4c", 0.4008, 0.25, 0.805], ["S", "4c", 0.2196, 0.25, 0.851], ["S", "4c", 0.2664, 0.25, 0.3186], ["S", "4c", 0.4972, 0.25, 0.0214], ["S", "8d", 0.0571, 0.5592, 0.1806]]}}, "values": {"volume_Å3_per_atom": 27.09, "density_g_per_cm3": 4.39, "formation_energy_eV_per_atom": -1.709, "band_gap_eV": 2.06, "least_direct_gap_eV": 2.15, "magnetic_order": "none"}, "measured": ["Measured at an unlisted temperature: a = 12.053 Å, b = 9.550 Å and c = 8.598 Å (Pan et al., Journal of Solid State Chemistry, 2014; COD 1562237). The relaxed volume is 1.5% smaller. In the measured cell, the relaxed fractional coordinates put every atom within 0.05 Å of its measured place."], "notes_on_the_results": {"notes": ["Relaxed Ba₃GeS₅: space group Pnma, 36 atoms in the primitive cell, 27.09 Å³ per atom, 4.39 g/cm³", "Neighbours: Ba1 has 8 S at 3.02 to 3.41 Å [distorted BaS₈ triangular dodecahedron]. Ba2 has 9 S at 3.21 to 3.82 Å and 1 Ge at 3.60 Å. Ge has 4 S (3 at 2.20 and 1 at 2.23 Å) [GeS₄ tetrahedron, angles 107 to 113°]. S1 and S3 have 1 Ge at 2.20 to 2.23 Å and 5 Ba at 3.14 to 3.43 Å. S2 has 6 Ba at 3.09 to 3.41 Å. S4 has 1 Ge at 2.20 Å and 5 Ba at 3.02 to 3.82 Å.", "Formation energy: −1.709 eV per atom, from bcc Ba (space group Im-3m), Ge (space group Fd-3m) and orthorhombic S₈ (space group Fddd).", "Magnetism: no moments survive from a start with parallel spins.", "Band gap (PBE+D3): 2.06 eV, indirect, from Γ to a point near k = (0, 0, 0.42). The least direct gap is 2.15 eV, at a point near k = (0, 0, 0.25). Here k is in the reciprocal axes of the conventional cell."]}, "run_times": {"this_calculation": ["The learned potential PET-MAD, first guess at the structure, which DFT may not use (36 atoms): 13 s on 4 vCPUs (AMD EPYC).", "PBE+D3 single point (36 atoms, 12 k-points, spin-polarised): 35 s on 4 vCPUs (AMD EPYC).", "PBE+D3 single point (36 atoms, 54 k-points): 10 s on 16 vCPUs (AMD EPYC).", "PBE+D3 relaxation (36 atoms, 12 k-points, 7 steps): 15 s on 16 vCPUs (AMD EPYC).", "PBE+D3 single point with band energies, 2 runs (36 atoms, 12 k-points): 10 s (bands at 15 k-points) and 22 s (bands at 48 k-points) on 16 vCPUs (AMD EPYC).", "PBE+D3 single point with band energies (36 atoms, 12 k-points, bands at 7 k-points): 25 s on 4 vCPUs (AMD EPYC).", "s-dftd3, D3 dispersion energies at several volumes (36 atoms): 2 s on 4 vCPUs (AMD EPYC).", "Together these used 20 vCPU-minutes."]}}